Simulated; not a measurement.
{"material": "amorphous Be₀.₇Mg₀.₃O₁ on GaN", "family": "amorphous insulators on GaN and silicon carbide", "design": {"channel": "GaN", "host": "Be", "guest": "Mg", "share": 0.3, "nitrogen": 0}, "what": "one periodic stack of amorphous Be₀.₇Mg₀.₃O₁ and GaN(0001), with two interfaces", "formula": "Be54Ga120Mg23H18N120O86", "method": "Quenched from the melt with the learned potential PET-MAD, and partly relaxed in r²SCAN with the channel's inner planes held. The barriers use this stack's line-up, HSE06 edges for the channel, and dielectric-dependent PBE0 edges for the vibrating glass. The channel is two mirrored halves, whose backs are capped with hydrogen and face each other across a gap.", "check_against_measurements": {"summary": "Barriers for holes were compared with 18 photoemission values from three groups, mostly of simple oxides on GaN. A change of insulator within one group's values was 0.63 eV off, against 1.03 eV for predicting no change, but among the metal oxides alone it was hardly better than predicting no change. Barriers for electrons failed the same check (1.6 eV off, no better than no change), and oxynitrides, the interface's own dipole and the other properties are unchecked.", "properties": {"barrier for holes": {"bar": "missed, with an error in a change of 0.63 eV, where 0.5 was allowed and predicting no change gives 1.03", "least_change_taken_as_resolved": "0.65 eV"}}, "failed": {"barrier for electrons": "an error in a change of 1.63 eV, against a bar of 0.50 and 1.60 for predicting no change"}}, "known_limit": "Against 12 measured cases on GaN and SiC, ten of this method's conduction edges were within about 0.8 eV, as often high as low. MgO's was about 3 eV too low, and that of an oxide of Al and Ti 1.5 eV too high. So a change in the barrier for electrons between insulators was no better than predicting none.", "caveats": ["By our own rule, a cell is partly crystallised if its cations' strongest Bragg peak is over half a perfect crystal's. Glassy ones have 0.15 to 0.4 of it, and some lie between.", "The hybrid's gaps of these glasses can miss those of real films by about 2 eV either way. Silica's is 9.9 eV against a measured 8.9 (Afanas'ev and Stesmans, 2000), and MgO's barriers on GaN are 2.3 eV for holes and 0.1 for electrons, against a measured 1.2 and 2.8 (Supardan and colleagues, 2019)."], "quench_ps": 13.8, "partly_crystallised": false, "strongest_bragg_peak_of_the_cations": 0.138, "barriers_ev": {"electrons": 2.765, "holes": 1.446}, "r2scan_gap_at_one_k_point_ev": 2.138, "largest_force_left_ev_angstrom": 0.119, "structure_from_learned_potential": {"lattice_angstrom": [[9.567, 5.524, 0.0], [-9.567, 5.524, 0.0], [0.0, 0.0, 45.126]], "sites_fractional": [["Ga", 0.0148, 0.5062, 0.6256], ["Ga", 0.1775, 0.8375, 0.6181], ["Ga", 0.0051, 0.008, 0.62], ["Ga", 0.1698, 0.3371, 0.6209], ["Ga", 0.3399, 0.6686, 0.6168], ["Ga", 0.3342, 0.1729, 0.6217], ["Ga", 0.5022, 0.5025, 0.6206], ["Ga", 0.6704, 0.8338, 0.6228], ["Ga", 0.5036, 0.0003, 0.6229], ["Ga", 0.6578, 0.3264, 0.6233], ["Ga", 0.848, 0.6711, 0.6241], ["Ga", 0.8322, 0.1735, 0.6216], ["N", 0.1692, 0.6665, 0.6058], ["N", 0.3417, 0.0081, 0.6076], ["N", 0.1701, 0.1725, 0.6059], ["N", 0.3359, 0.4998, 0.6054], ["N", 0.5074, 0.838, 0.6068], ["N", 0.502, 0.3372, 0.607], ["N", 0.6772, 0.6692, 0.6093], ["N", 0.8337, 0.004, 0.6081], ["N", 0.6649, 0.1667, 0.6071], ["N", 0.8369, 0.4961, 0.6116], ["N", 0.007, 0.8391, 0.6076], ["N", 0.0023, 0.3372, 0.6085], ["Ga", 0.1656, 0.6652, 0.5632], ["Ga", 0.3356, 0.0022, 0.5642], ["Ga", 0.1675, 0.1677, 0.5636], ["Ga", 0.3334, 0.4989, 0.5631], ["Ga", 0.502, 0.8353, 0.5638], ["Ga", 0.5004, 0.3336, 0.5641], ["Ga", 0.6686, 0.6673, 0.565], ["Ga", 0.8329, 0.0007, 0.5646], ["Ga", 0.6661, 0.1666, 0.5643], ["Ga", 0.8339, 0.4988, 0.566], ["Ga", 0.0001, 0.8339, 0.5641], ["Ga", 0.0003, 0.3342, 0.5647], ["N", 0.0, 0.5, 0.55], ["N", 0.1667, 0.8333, 0.55], ["N", 0.0, 0.0, 0.55], ["N", 0.1667, 0.3333, 0.55], ["N", 0.3333, 0.6667, 0.55], ["N", 0.3333, 0.1667, 0.55], ["N", 0.5, 0.5, 0.55], ["N", 0.6667, 0.8333, 0.55], ["N", 0.5, 0.0, 0.55], ["N", 0.6667, 0.3333, 0.55], ["N", 0.8333, 0.6667, 0.55], ["N", 0.8333, 0.1667, 0.55], ["Ga", 0.0, 0.5, 0.5067], ["Ga", 0.1667, 0.8333, 0.5067], ["Ga", 0.0, 0.0, 0.5067], ["Ga", 0.1667, 0.3333, 0.5067], ["Ga", 0.3333, 0.6667, 0.5067], ["Ga", 0.3333, 0.1667, 0.5067], ["Ga", 0.5, 0.5, 0.5067], ["Ga", 0.6667, 0.8333, 0.5067], ["Ga", 0.5, 0.0, 0.5067], ["Ga", 0.6667, 0.3333, 0.5067], ["Ga", 0.8333, 0.6667, 0.5067], ["Ga", 0.8333, 0.1667, 0.5067], ["N", 0.1667, 0.6667, 0.4925], ["N", 0.3333, 1.0, 0.4925], ["N", 0.1667, 0.1667, 0.4925], ["N", 0.3333, 0.5, 0.4925], ["N", 0.5, 0.8333, 0.4925], ["N", 0.5, 0.3333, 0.4925], ["N", 0.6667, 0.6667, 0.4925], ["N", 0.8333, 1.0, 0.4925], ["N", 0.6667, 0.1667, 0.4925], ["N", 0.8333, 0.5, 0.4925], ["N", 0.0, 0.8333, 0.4925], ["N", 1.0, 0.3333, 0.4925], ["Ga", 0.1667, 0.6667, 0.4491], ["Ga", 0.3333, 1.0, 0.4491], ["Ga", 0.1667, 0.1667, 0.4491], ["Ga", 0.3333, 0.5, 0.4491], ["Ga", 0.5, 0.8333, 0.4491], ["Ga", 0.5, 0.3333, 0.4491], ["Ga", 0.6667, 0.6667, 0.4491], ["Ga", 0.8333, 1.0, 0.4491], ["Ga", 0.6667, 0.1667, 0.4491], ["Ga", 0.8333, 0.5, 0.4491], ["Ga", 0.0, 0.8333, 0.4491], ["Ga", 1.0, 0.3333, 0.4491], ["N", 0.0, 0.5, 0.4349], ["N", 0.1667, 0.8333, 0.4349], ["N", 0.0, 0.0, 0.4349], ["N", 0.1667, 0.3333, 0.4349], ["N", 0.3333, 0.6667, 0.4349], ["N", 0.3333, 0.1667, 0.4349], ["N", 0.5, 0.5, 0.4349], ["N", 0.6667, 0.8333, 0.4349], ["N", 0.5, 0.0, 0.4349], ["N", 0.6667, 0.3333, 0.4349], ["N", 0.8333, 0.6667, 0.4349], ["N", 0.8333, 0.1667, 0.4349], ["Ga", 0.0, 0.5, 0.3915], ["Ga", 0.1667, 0.8333, 0.3915], ["Ga", 0.0, 0.0, 0.3915], ["Ga", 0.1667, 0.3333, 0.3915], ["Ga", 0.3333, 0.6667, 0.3915], ["Ga", 0.3333, 0.1667, 0.3915], ["Ga", 0.5, 0.5, 0.3915], ["Ga", 0.6667, 0.8333, 0.3915], ["Ga", 0.5, 0.0, 0.3915], ["Ga", 0.6667, 0.3333, 0.3915], ["Ga", 0.8333, 0.6667, 0.3915], ["Ga", 0.8333, 0.1667, 0.3915], ["N", 0.1667, 0.6667, 0.3774], ["N", 0.3333, 1.0, 0.3774], ["N", 0.1667, 0.1667, 0.3774], ["N", 0.3333, 0.5, 0.3774], ["N", 0.5, 0.8333, 0.3774], ["N", 0.5, 0.3333, 0.3774], ["N", 0.6667, 0.6667, 0.3774], ["N", 0.8333, 1.0, 0.3774], ["N", 0.6667, 0.1667, 0.3774], ["N", 0.8333, 0.5, 0.3774], ["N", 0.0, 0.8333, 0.3774], ["N", 1.0, 0.3333, 0.3774], ["H", 0.3333, 1.0, 0.3548], ["H", 0.1667, 0.1667, 0.3548], ["H", 0.3333, 0.5, 0.3548], ["H", 0.5, 0.8333, 0.3548], ["H", 0.6667, 0.6667, 0.3548], ["H", 0.6667, 0.1667, 0.3548], ["H", 0.8333, 0.5, 0.3548], ["H", 0.0, 0.8333, 0.3548], ["H", 1.0, 0.3333, 0.3548], ["Ga", 0.9973, 0.4991, 0.0073], ["Ga", 0.1653, 0.8388, 0.9983], ["Ga", 0.9944, 0.9964, 0.9987], ["Ga", 0.1716, 0.3302, 0.9993], ["Ga", 0.3322, 0.6662, 0.9991], ["Ga", 0.3316, 0.1662, 0.0011], ["Ga", 0.5049, 0.5056, 0.0004], ["Ga", 0.6642, 0.8307, 0.0029], ["Ga", 0.4962, 0.9932, 0.0003], ["Ga", 0.664, 0.3232, 0.0009], ["Ga", 0.8338, 0.6684, 0.9996], ["Ga", 0.8297, 0.1587, 0.9994], ["N", 0.1644, 0.6693, 0.0132], ["N", 0.3326, 0.999, 0.0142], ["N", 0.1617, 0.162, 0.0143], ["N", 0.3332, 0.5004, 0.0136], ["N", 0.4951, 0.8282, 0.0153], ["N", 0.4997, 0.3339, 0.014], ["N", 0.6702, 0.6671, 0.0159], ["N", 0.8329, 0.9982, 0.0154], ["N", 0.665, 0.1582, 0.015], ["N", 0.8293, 0.4972, 0.0142], ["N", 0.0006, 0.8342, 0.0143], ["N", 0.0004, 0.3312, 0.0124], ["Ga", 0.1686, 0.6695, 0.0578], ["Ga", 0.3334, 0.9999, 0.0574], ["Ga", 0.1655, 0.1652, 0.0574], ["Ga", 0.3338, 0.5004, 0.0571], ["Ga", 0.4996, 0.833, 0.058], ["Ga", 0.4997, 0.3336, 0.0574], ["Ga", 0.6674, 0.6667, 0.0583], ["Ga", 0.834, 0.9997, 0.0579], ["Ga", 0.6664, 0.165, 0.0577], ["Ga", 0.831, 0.5002, 0.0583], ["Ga", 0.0004, 0.8341, 0.0572], ["Ga", 0.0, 0.3309, 0.0577], ["N", 0.0, 0.5, 0.0717], ["N", 0.1667, 0.8333, 0.0717], ["N", 0.0, 0.0, 0.0717], ["N", 0.1667, 0.3333, 0.0717], ["N", 0.3333, 0.6667, 0.0717], ["N", 0.3333, 0.1667, 0.0717], ["N", 0.5, 0.5, 0.0717], ["N", 0.6667, 0.8333, 0.0717], ["N", 0.5, 0.0, 0.0717], ["N", 0.6667, 0.3333, 0.0717], ["N", 0.8333, 0.6667, 0.0717], ["N", 0.8333, 0.1667, 0.0717], ["Ga", 0.0, 0.5, 0.1151], ["Ga", 0.1667, 0.8333, 0.1151], ["Ga", 0.0, 0.0, 0.1151], ["Ga", 0.1667, 0.3333, 0.1151], ["Ga", 0.3333, 0.6667, 0.1151], ["Ga", 0.3333, 0.1667, 0.1151], ["Ga", 0.5, 0.5, 0.1151], ["Ga", 0.6667, 0.8333, 0.1151], ["Ga", 0.5, 0.0, 0.1151], ["Ga", 0.6667, 0.3333, 0.1151], ["Ga", 0.8333, 0.6667, 0.1151], ["Ga", 0.8333, 0.1667, 0.1151], ["N", 0.1667, 0.6667, 0.1293], ["N", 0.3333, 1.0, 0.1293], ["N", 0.1667, 0.1667, 0.1293], ["N", 0.3333, 0.5, 0.1293], ["N", 0.5, 0.8333, 0.1293], ["N", 0.5, 0.3333, 0.1293], ["N", 0.6667, 0.6667, 0.1293], ["N", 0.8333, 1.0, 0.1293], ["N", 0.6667, 0.1667, 0.1293], ["N", 0.8333, 0.5, 0.1293], ["N", 0.0, 0.8333, 0.1293], ["N", 1.0, 0.3333, 0.1293], ["Ga", 0.1667, 0.6667, 0.1727], ["Ga", 0.3333, 1.0, 0.1727], ["Ga", 0.1667, 0.1667, 0.1727], ["Ga", 0.3333, 0.5, 0.1727], ["Ga", 0.5, 0.8333, 0.1727], ["Ga", 0.5, 0.3333, 0.1727], ["Ga", 0.6667, 0.6667, 0.1727], ["Ga", 0.8333, 1.0, 0.1727], ["Ga", 0.6667, 0.1667, 0.1727], ["Ga", 0.8333, 0.5, 0.1727], ["Ga", 0.0, 0.8333, 0.1727], ["Ga", 1.0, 0.3333, 0.1727], ["N", 0.0, 0.5, 0.1868], ["N", 0.1667, 0.8333, 0.1868], ["N", 0.0, 0.0, 0.1868], ["N", 0.1667, 0.3333, 0.1868], ["N", 0.3333, 0.6667, 0.1868], ["N", 0.3333, 0.1667, 0.1868], ["N", 0.5, 0.5, 0.1868], ["N", 0.6667, 0.8333, 0.1868], ["N", 0.5, 0.0, 0.1868], ["N", 0.6667, 0.3333, 0.1868], ["N", 0.8333, 0.6667, 0.1868], ["N", 0.8333, 0.1667, 0.1868], ["Ga", 0.0, 0.5, 0.2302], ["Ga", 0.1667, 0.8333, 0.2302], ["Ga", 0.0, 0.0, 0.2302], ["Ga", 0.1667, 0.3333, 0.2302], ["Ga", 0.3333, 0.6667, 0.2302], ["Ga", 0.3333, 0.1667, 0.2302], ["Ga", 0.5, 0.5, 0.2302], ["Ga", 0.6667, 0.8333, 0.2302], ["Ga", 0.5, 0.0, 0.2302], ["Ga", 0.6667, 0.3333, 0.2302], ["Ga", 0.8333, 0.6667, 0.2302], ["Ga", 0.8333, 0.1667, 0.2302], ["N", 0.1667, 0.6667, 0.2444], ["N", 0.3333, 1.0, 0.2444], ["N", 0.1667, 0.1667, 0.2444], ["N", 0.3333, 0.5, 0.2444], ["N", 0.5, 0.8333, 0.2444], ["N", 0.5, 0.3333, 0.2444], ["N", 0.6667, 0.6667, 0.2444], ["N", 0.8333, 1.0, 0.2444], ["N", 0.6667, 0.1667, 0.2444], ["N", 0.8333, 0.5, 0.2444], ["N", 0.0, 0.8333, 0.2444], ["N", 1.0, 0.3333, 0.2444], ["H", 0.3333, 1.0, 0.267], ["H", 0.1667, 0.1667, 0.267], ["H", 0.3333, 0.5, 0.267], ["H", 0.5, 0.8333, 0.267], ["H", 0.6667, 0.6667, 0.267], ["H", 0.6667, 0.1667, 0.267], ["H", 0.8333, 0.5, 0.267], ["H", 0.0, 0.8333, 0.267], ["H", 1.0, 0.3333, 0.267], ["O", 0.2394, 0.0035, 0.8114], ["O", 0.3246, 0.0312, 0.9107], ["Mg", 0.275, 0.1351, 0.7273], ["Be", 0.8938, 0.9751, 0.8495], ["Be", 0.3576, 0.9388, 0.6847], ["Be", 0.6326, 0.6882, 0.9467], ["O", 0.8777, 0.8879, 0.7589], ["O", 0.1853, 0.1781, 0.9116], ["O", 0.4779, 0.1844, 0.7595], ["O", 0.8324, 0.4961, 0.7089], ["Be", 0.8036, 0.911, 0.73], ["Be", 0.0068, 0.6077, 0.7943], ["O", 0.0198, 0.0538, 0.6595], ["Be", 0.9456, 0.7974, 0.7638], ["O", 0.4693, 0.4996, 0.6604], ["O", 0.9043, 0.6282, 0.8655], ["Be", 0.2496, 0.2351, 0.9424], ["O", 0.4772, 0.3529, 0.7075], ["O", 0.1829, 0.3063, 0.8101], ["Mg", 0.995, 0.1573, 0.9291], ["Be", 0.0701, 0.7976, 0.6737], ["Mg", 0.8301, 0.9666, 0.7917], ["O", 0.6609, 0.2953, 0.9616], ["Be", 0.6032, 0.4047, 0.892], ["Be", 0.2213, 0.574, 0.8241], ["Be", 0.4299, 0.9975, 0.8924], ["O", 0.8408, 0.3626, 0.8817], ["O", 0.0786, 0.5272, 0.6666], ["Be", 0.0566, 0.4269, 0.7508], ["O", 0.8693, 0.6922, 0.9601], ["O", 0.4465, 0.3649, 0.8115], ["Mg", 0.0022, 0.5368, 0.8463], ["Be", 0.86, 0.7646, 0.8121], ["O", 0.7365, 0.9491, 0.8434], ["Be", 0.1265, 0.8485, 0.729], ["O", 0.9766, 0.5083, 0.7623], ["Be", 0.4385, 0.3247, 0.8485], ["Mg", 0.5782, 0.7467, 0.8256], ["O", 0.1525, 0.6605, 0.8113], ["O", 0.6057, 0.0971, 0.8986], ["O", 0.7129, 0.7151, 0.9178], ["O", 0.3759, 0.7571, 0.7686], ["Mg", 0.1143, 0.0572, 0.8762], ["Be", 0.3469, 0.1832, 0.8976], ["Be", 0.4235, 0.5642, 0.8749], ["O", 0.1105, 0.9023, 0.6984], ["O", 0.6292, 0.8484, 0.783], ["O", 0.7324, 0.4808, 0.7624], ["O", 0.8045, 0.1845, 0.6624], ["Be", 0.5886, 0.7435, 0.7545], ["Be", 0.7149, 0.7672, 0.6928], ["Be", 0.2881, 0.0238, 0.9437], ["O", 0.9805, 0.7539, 0.7961], ["O", 0.8142, 0.0639, 0.725], ["O", 0.8985, 0.8845, 0.8755], ["Be", 0.5206, 0.0429, 0.8335], ["Be", 0.9781, 0.4111, 0.9001], ["O", 0.311, 0.1864, 0.6617], ["O", 0.6611, 0.8266, 0.9623], ["Be", 0.7856, 0.9635, 0.9485], ["O", 0.3297, 0.5566, 0.9009], ["O", 0.4934, 0.5862, 0.7621], ["O", 0.3035, 0.5222, 0.7032], ["O", 0.117, 0.8931, 0.8573], ["O", 0.2555, 0.94, 0.7489], ["O", 0.8679, 0.8907, 0.7007], ["Be", 0.9721, 0.7892, 0.876], ["Be", 0.767, 0.0949, 0.8332], ["O", 0.1354, 0.4744, 0.8493], ["Be", 0.8893, 0.5622, 0.7411], ["O", 0.8704, 0.4843, 0.8123], ["O", 0.4773, 0.9689, 0.9595], ["O", 0.2256, 0.4909, 0.7608], ["O", 0.3165, 0.1607, 0.9604], ["Mg", 0.1533, 0.7694, 0.9145], ["Mg", 0.2775, 0.8594, 0.79], ["O", 0.5939, 0.2653, 0.6621], ["Be", 0.8096, 0.4136, 0.7809], ["O", 0.6734, 0.147, 0.8442], ["O", 0.25, 0.2586, 0.7573], ["Be", 0.3386, 0.4229, 0.8221], ["Be", 0.6402, 0.1571, 0.6756], ["O", 0.164, 0.875, 0.957], ["Be", 0.7014, 0.2216, 0.875], ["O", 0.816, 0.1199, 0.9592], ["Be", 0.445, 0.2202, 0.6818], ["O", 0.1842, 0.3493, 0.6628], ["Mg", 0.878, 0.3611, 0.6926], ["O", 0.9823, 0.7869, 0.9135], ["O", 0.4993, 0.0014, 0.7999], ["Be", 0.2831, 0.0125, 0.8473], ["Mg", 0.6453, 0.9449, 0.8824], ["Mg", 0.2092, 0.4885, 0.9344], ["O", 0.191, 0.3233, 0.9588], ["O", 0.5535, 0.0111, 0.747], ["O", 0.5483, 0.5389, 0.9609], ["Mg", 0.1717, 0.3526, 0.8758], ["O", 0.5043, 0.7335, 0.869], ["Mg", 0.8346, 0.0303, 0.6784], ["Be", 0.9952, 0.8426, 0.9471], ["Be", 0.8733, 0.5222, 0.8936], ["O", 0.9208, 0.6901, 0.663], ["O", 0.9413, 0.924, 0.8202], ["O", 0.8871, 0.1559, 0.8106], ["Mg", 0.5023, 0.8119, 0.6849], ["Be", 0.0266, 0.9805, 0.6927], ["O", 0.7057, 0.6574, 0.8168], ["O", 0.9631, 0.9759, 0.9574], ["Mg", 0.5945, 0.511, 0.7852], ["Be", 0.0429, 0.2168, 0.8257], ["Mg", 0.3637, 0.4345, 0.7342], ["Be", 0.1704, 0.3276, 0.776], ["O", 0.7947, 0.9818, 0.9135], ["Mg", 0.3323, 0.1895, 0.7894], ["O", 0.3198, 0.1661, 0.8618], ["Be", 0.0828, 0.906, 0.8218], ["O", 0.6919, 0.2089, 0.709], ["O", 0.2073, 0.8195, 0.6583], ["Mg", 0.6504, 0.1342, 0.9413], ["O", 0.0229, 0.1477, 0.8561], ["O", 0.3736, 0.8249, 0.9091], ["O", 0.3982, 0.0793, 0.7034], ["O", 0.7441, 0.2454, 0.7766], ["O", 0.3143, 0.6742, 0.9585], ["O", 0.741, 0.5011, 0.9121], ["O", 0.3494, 0.6608, 0.6574], ["O", 0.6894, 0.6148, 0.6917], ["Be", 0.8182, 0.6593, 0.9249], ["Be", 0.5193, 0.899, 0.7746], ["Be", 0.4215, 0.0409, 0.738], ["Be", 0.8082, 0.8553, 0.9029], ["O", 0.3671, 0.5854, 0.8135], ["Be", 0.8215, 0.6049, 0.6899], ["O", 0.6732, 0.8431, 0.6641], ["Mg", 0.0158, 0.1963, 0.7294], ["O", 0.124, 0.1409, 0.7057], ["Be", 0.5778, 0.1307, 0.7746], ["Be", 0.3438, 0.5161, 0.67], ["O", 0.9862, 0.7279, 0.7398], ["Mg", 0.5903, 0.4025, 0.9432], ["Be", 0.3987, 0.8231, 0.944], ["Be", 0.1407, 0.4354, 0.6879], ["O", 0.6285, 0.7929, 0.7216], ["Mg", 0.2892, 0.6568, 0.7319], ["Be", 0.3887, 0.7107, 0.8925], ["O", 0.3717, 0.4285, 0.8577], ["Mg", 0.7469, 0.5206, 0.8383], ["O", 0.0072, 0.2779, 0.7664], ["O", 0.4712, 0.3195, 0.9103], ["Be", 0.6936, 0.0975, 0.7291], ["O", 0.3169, 0.788, 0.7006], ["O", 0.4056, 0.9816, 0.857], ["O", 0.5094, 0.9906, 0.6653], ["O", 0.0372, 0.3764, 0.7148], ["Be", 0.8746, 0.236, 0.784], ["Be", 0.229, 0.6896, 0.6712], ["O", 0.0501, 0.3358, 0.9109], ["Be", 0.1723, 0.1929, 0.6722], ["Mg", 0.6335, 0.3376, 0.7299], ["Be", 0.5493, 0.4846, 0.6866], ["Be", 0.3634, 0.6086, 0.7789], ["O", 0.033, 0.5662, 0.9077], ["O", 0.5951, 0.3762, 0.8594]]}, "structure_after_r2scan": {"lattice_angstrom": [[9.567, 5.524, 0.0], [-9.567, 5.524, 0.0], [0.0, 0.0, 45.126]], "sites_fractional": [["Ga", 0.0133, 0.5052, 0.6256], ["Ga", 0.176, 0.8365, 0.618], ["Ga", 0.0034, 0.007, 0.62], ["Ga", 0.1682, 0.336, 0.6209], ["Ga", 0.3385, 0.6678, 0.6169], ["Ga", 0.3327, 0.1722, 0.6217], ["Ga", 0.5006, 0.5018, 0.6207], ["Ga", 0.6687, 0.8328, 0.6228], ["Ga", 0.5022, 0.9994, 0.623], ["Ga", 0.656, 0.3252, 0.6234], ["Ga", 0.846, 0.6696, 0.6241], ["Ga", 0.8308, 0.1727, 0.6216], ["N", 0.1681, 0.6657, 0.6058], ["N", 0.3405, 0.0074, 0.6076], ["N", 0.1687, 0.1717, 0.6059], ["N", 0.3346, 0.4991, 0.6054], ["N", 0.506, 0.8373, 0.6068], ["N", 0.5005, 0.3366, 0.607], ["N", 0.6758, 0.6684, 0.6093], ["N", 0.8323, 0.0032, 0.608], ["N", 0.6635, 0.1658, 0.607], ["N", 0.8357, 0.4951, 0.6114], ["N", 0.0058, 0.8382, 0.6077], ["N", 0.0012, 0.3365, 0.6084], ["Ga", 0.1655, 0.6651, 0.5633], ["Ga", 0.3356, 0.0022, 0.5643], ["Ga", 0.1674, 0.1678, 0.5636], ["Ga", 0.3332, 0.4988, 0.5632], ["Ga", 0.5019, 0.8353, 0.5639], ["Ga", 0.5003, 0.3337, 0.5643], ["Ga", 0.6684, 0.6672, 0.5651], ["Ga", 0.8326, 0.0006, 0.5647], ["Ga", 0.6659, 0.1665, 0.5644], ["Ga", 0.8337, 0.4985, 0.5662], ["Ga", 1.0, 0.8338, 0.5642], ["Ga", 0.0002, 0.3342, 0.5649], ["N", 0.0, 0.5, 0.55], ["N", 0.1667, 0.8333, 0.55], ["N", 0.0, 0.0, 0.55], ["N", 0.1667, 0.3333, 0.55], ["N", 0.3333, 0.6667, 0.55], ["N", 0.3333, 0.1667, 0.55], ["N", 0.5, 0.5, 0.55], ["N", 0.6667, 0.8333, 0.55], ["N", 0.5, 0.0, 0.55], ["N", 0.6667, 0.3333, 0.55], ["N", 0.8333, 0.6667, 0.55], ["N", 0.8333, 0.1667, 0.55], ["Ga", 0.0, 0.5, 0.5067], ["Ga", 0.1667, 0.8333, 0.5067], ["Ga", 0.0, 0.0, 0.5067], ["Ga", 0.1667, 0.3333, 0.5067], ["Ga", 0.3333, 0.6667, 0.5067], ["Ga", 0.3333, 0.1667, 0.5067], ["Ga", 0.5, 0.5, 0.5067], ["Ga", 0.6667, 0.8333, 0.5067], ["Ga", 0.5, 0.0, 0.5067], ["Ga", 0.6667, 0.3333, 0.5067], ["Ga", 0.8333, 0.6667, 0.5067], ["Ga", 0.8333, 0.1667, 0.5067], ["N", 0.1667, 0.6667, 0.4925], ["N", 0.3333, 1.0, 0.4925], ["N", 0.1667, 0.1667, 0.4925], ["N", 0.3333, 0.5, 0.4925], ["N", 0.5, 0.8333, 0.4925], ["N", 0.5, 0.3333, 0.4925], ["N", 0.6667, 0.6667, 0.4925], ["N", 0.8333, 1.0, 0.4925], ["N", 0.6667, 0.1667, 0.4925], ["N", 0.8333, 0.5, 0.4925], ["N", 0.0, 0.8333, 0.4925], ["N", 1.0, 0.3333, 0.4925], ["Ga", 0.1667, 0.6667, 0.4491], ["Ga", 0.3333, 1.0, 0.4491], ["Ga", 0.1667, 0.1667, 0.4491], ["Ga", 0.3333, 0.5, 0.4491], ["Ga", 0.5, 0.8333, 0.4491], ["Ga", 0.5, 0.3333, 0.4491], ["Ga", 0.6667, 0.6667, 0.4491], ["Ga", 0.8333, 1.0, 0.4491], ["Ga", 0.6667, 0.1667, 0.4491], ["Ga", 0.8333, 0.5, 0.4491], ["Ga", 0.0, 0.8333, 0.4491], ["Ga", 1.0, 0.3333, 0.4491], ["N", 0.0, 0.5, 0.4349], ["N", 0.1667, 0.8333, 0.4349], ["N", 0.0, 0.0, 0.4349], ["N", 0.1667, 0.3333, 0.4349], ["N", 0.3333, 0.6667, 0.4349], ["N", 0.3333, 0.1667, 0.4349], ["N", 0.5, 0.5, 0.4349], ["N", 0.6667, 0.8333, 0.4349], ["N", 0.5, 0.0, 0.4349], ["N", 0.6667, 0.3333, 0.4349], ["N", 0.8333, 0.6667, 0.4349], ["N", 0.8333, 0.1667, 0.4349], ["Ga", 0.0, 0.5, 0.3915], ["Ga", 0.1667, 0.8333, 0.3915], ["Ga", 0.0, 0.0, 0.3915], ["Ga", 0.1667, 0.3333, 0.3915], ["Ga", 0.3333, 0.6667, 0.3915], ["Ga", 0.3333, 0.1667, 0.3915], ["Ga", 0.5, 0.5, 0.3915], ["Ga", 0.6667, 0.8333, 0.3915], ["Ga", 0.5, 0.0, 0.3915], ["Ga", 0.6667, 0.3333, 0.3915], ["Ga", 0.8333, 0.6667, 0.3915], ["Ga", 0.8333, 0.1667, 0.3915], ["N", 0.1667, 0.6667, 0.3774], ["N", 0.3333, 1.0, 0.3774], ["N", 0.1667, 0.1667, 0.3774], ["N", 0.3333, 0.5, 0.3774], ["N", 0.5, 0.8333, 0.3774], ["N", 0.5, 0.3333, 0.3774], ["N", 0.6667, 0.6667, 0.3774], ["N", 0.8333, 1.0, 0.3774], ["N", 0.6667, 0.1667, 0.3774], ["N", 0.8333, 0.5, 0.3774], ["N", 0.0, 0.8333, 0.3774], ["N", 1.0, 0.3333, 0.3774], ["H", 0.3333, 1.0, 0.3548], ["H", 0.1667, 0.1667, 0.3548], ["H", 0.3333, 0.5, 0.3548], ["H", 0.5, 0.8333, 0.3548], ["H", 0.6667, 0.6667, 0.3548], ["H", 0.6667, 0.1667, 0.3548], ["H", 0.8333, 0.5, 0.3548], ["H", 0.0, 0.8333, 0.3548], ["H", 1.0, 0.3333, 0.3548], ["Ga", 0.9962, 0.499, 0.0065], ["Ga", 0.1642, 0.838, 0.9983], ["Ga", 0.9952, 0.9964, 0.998], ["Ga", 0.1703, 0.3296, 0.9991], ["Ga", 0.3299, 0.6656, 0.9989], ["Ga", 0.3295, 0.1657, 0.0008], ["Ga", 0.5032, 0.5054, 0.0005], ["Ga", 0.6625, 0.8301, 0.0025], ["Ga", 0.4943, 0.9924, 0.0], ["Ga", 0.662, 0.3233, 0.001], ["Ga", 0.8334, 0.6688, 0.9996], ["Ga", 0.8259, 0.1569, 0.9989], ["N", 0.163, 0.6688, 0.0135], ["N", 0.3316, 0.9992, 0.0141], ["N", 0.161, 0.1623, 0.0145], ["N", 0.3318, 0.5003, 0.0136], ["N", 0.4939, 0.8277, 0.0152], ["N", 0.4975, 0.3335, 0.0141], ["N", 0.6694, 0.6676, 0.0158], ["N", 0.8323, 0.9975, 0.0147], ["N", 0.663, 0.1577, 0.0149], ["N", 0.8284, 0.497, 0.0142], ["N", 0.0003, 0.8343, 0.0144], ["N", 0.9977, 0.3297, 0.0119], ["Ga", 0.1682, 0.6694, 0.0577], ["Ga", 0.3333, 1.0, 0.0572], ["Ga", 0.1653, 0.1652, 0.0573], ["Ga", 0.3336, 0.5004, 0.057], ["Ga", 0.4993, 0.8329, 0.0578], ["Ga", 0.4992, 0.3334, 0.0573], ["Ga", 0.6674, 0.6669, 0.0581], ["Ga", 0.8341, 0.9996, 0.0574], ["Ga", 0.6661, 0.1647, 0.0576], ["Ga", 0.8309, 0.5002, 0.058], ["Ga", 0.0004, 0.8344, 0.0571], ["Ga", 0.9997, 0.3307, 0.0574], ["N", 0.0, 0.5, 0.0717], ["N", 0.1667, 0.8333, 0.0717], ["N", 0.0, 0.0, 0.0717], ["N", 0.1667, 0.3333, 0.0717], ["N", 0.3333, 0.6667, 0.0717], ["N", 0.3333, 0.1667, 0.0717], ["N", 0.5, 0.5, 0.0717], ["N", 0.6667, 0.8333, 0.0717], ["N", 0.5, 0.0, 0.0717], ["N", 0.6667, 0.3333, 0.0717], ["N", 0.8333, 0.6667, 0.0717], ["N", 0.8333, 0.1667, 0.0717], ["Ga", 0.0, 0.5, 0.1151], ["Ga", 0.1667, 0.8333, 0.1151], ["Ga", 0.0, 0.0, 0.1151], ["Ga", 0.1667, 0.3333, 0.1151], ["Ga", 0.3333, 0.6667, 0.1151], ["Ga", 0.3333, 0.1667, 0.1151], ["Ga", 0.5, 0.5, 0.1151], ["Ga", 0.6667, 0.8333, 0.1151], ["Ga", 0.5, 0.0, 0.1151], ["Ga", 0.6667, 0.3333, 0.1151], ["Ga", 0.8333, 0.6667, 0.1151], ["Ga", 0.8333, 0.1667, 0.1151], ["N", 0.1667, 0.6667, 0.1293], ["N", 0.3333, 1.0, 0.1293], ["N", 0.1667, 0.1667, 0.1293], ["N", 0.3333, 0.5, 0.1293], ["N", 0.5, 0.8333, 0.1293], ["N", 0.5, 0.3333, 0.1293], ["N", 0.6667, 0.6667, 0.1293], ["N", 0.8333, 1.0, 0.1293], ["N", 0.6667, 0.1667, 0.1293], ["N", 0.8333, 0.5, 0.1293], ["N", 0.0, 0.8333, 0.1293], ["N", 1.0, 0.3333, 0.1293], ["Ga", 0.1667, 0.6667, 0.1727], ["Ga", 0.3333, 1.0, 0.1727], ["Ga", 0.1667, 0.1667, 0.1727], ["Ga", 0.3333, 0.5, 0.1727], ["Ga", 0.5, 0.8333, 0.1727], ["Ga", 0.5, 0.3333, 0.1727], ["Ga", 0.6667, 0.6667, 0.1727], ["Ga", 0.8333, 1.0, 0.1727], ["Ga", 0.6667, 0.1667, 0.1727], ["Ga", 0.8333, 0.5, 0.1727], ["Ga", 0.0, 0.8333, 0.1727], ["Ga", 1.0, 0.3333, 0.1727], ["N", 0.0, 0.5, 0.1868], ["N", 0.1667, 0.8333, 0.1868], ["N", 0.0, 0.0, 0.1868], ["N", 0.1667, 0.3333, 0.1868], ["N", 0.3333, 0.6667, 0.1868], ["N", 0.3333, 0.1667, 0.1868], ["N", 0.5, 0.5, 0.1868], ["N", 0.6667, 0.8333, 0.1868], ["N", 0.5, 0.0, 0.1868], ["N", 0.6667, 0.3333, 0.1868], ["N", 0.8333, 0.6667, 0.1868], ["N", 0.8333, 0.1667, 0.1868], ["Ga", 0.0, 0.5, 0.2302], ["Ga", 0.1667, 0.8333, 0.2302], ["Ga", 0.0, 0.0, 0.2302], ["Ga", 0.1667, 0.3333, 0.2302], ["Ga", 0.3333, 0.6667, 0.2302], ["Ga", 0.3333, 0.1667, 0.2302], ["Ga", 0.5, 0.5, 0.2302], ["Ga", 0.6667, 0.8333, 0.2302], ["Ga", 0.5, 0.0, 0.2302], ["Ga", 0.6667, 0.3333, 0.2302], ["Ga", 0.8333, 0.6667, 0.2302], ["Ga", 0.8333, 0.1667, 0.2302], ["N", 0.1667, 0.6667, 0.2444], ["N", 0.3333, 1.0, 0.2444], ["N", 0.1667, 0.1667, 0.2444], ["N", 0.3333, 0.5, 0.2444], ["N", 0.5, 0.8333, 0.2444], ["N", 0.5, 0.3333, 0.2444], ["N", 0.6667, 0.6667, 0.2444], ["N", 0.8333, 1.0, 0.2444], ["N", 0.6667, 0.1667, 0.2444], ["N", 0.8333, 0.5, 0.2444], ["N", 0.0, 0.8333, 0.2444], ["N", 1.0, 0.3333, 0.2444], ["H", 0.3333, 1.0, 0.267], ["H", 0.1667, 0.1667, 0.267], ["H", 0.3333, 0.5, 0.267], ["H", 0.5, 0.8333, 0.267], ["H", 0.6667, 0.6667, 0.267], ["H", 0.6667, 0.1667, 0.267], ["H", 0.8333, 0.5, 0.267], ["H", 0.0, 0.8333, 0.267], ["H", 1.0, 0.3333, 0.267], ["O", 0.2328, 0.0012, 0.811], ["O", 0.3194, 0.0325, 0.9106], ["Mg", 0.2713, 0.1342, 0.7274], ["Be", 0.8856, 0.969, 0.8496], ["Be", 0.3543, 0.9369, 0.6848], ["Be", 0.6264, 0.6853, 0.9465], ["O", 0.8698, 0.8828, 0.7587], ["O", 0.1809, 0.1775, 0.9111], ["O", 0.4698, 0.1807, 0.7591], ["O", 0.8258, 0.4914, 0.7087], ["Be", 0.7981, 0.9084, 0.7299], ["Be", 0.9992, 0.6044, 0.7944], ["O", 0.0159, 0.0529, 0.6593], ["Be", 0.9377, 0.7921, 0.7632], ["O", 0.4648, 0.4973, 0.6604], ["O", 0.9038, 0.6231, 0.8666], ["Be", 0.2419, 0.233, 0.9423], ["O", 0.4715, 0.3497, 0.7073], ["O", 0.1739, 0.3036, 0.8104], ["Mg", 0.9856, 0.1426, 0.9292], ["Be", 0.0667, 0.7959, 0.6733], ["Mg", 0.8224, 0.9623, 0.7914], ["O", 0.6528, 0.2948, 0.9618], ["Be", 0.5986, 0.4049, 0.8919], ["Be", 0.2153, 0.5727, 0.8247], ["Be", 0.4192, 0.9952, 0.892], ["O", 0.8324, 0.3571, 0.882], ["O", 0.0767, 0.5266, 0.6666], ["Be", 0.0492, 0.4241, 0.7512], ["O", 0.8674, 0.6935, 0.9602], ["O", 0.4381, 0.3628, 0.8115], ["Mg", 0.9921, 0.5258, 0.8459], ["Be", 0.854, 0.7623, 0.8114], ["O", 0.7278, 0.9427, 0.8433], ["Be", 0.1196, 0.8462, 0.7285], ["O", 0.9687, 0.5052, 0.7623], ["Be", 0.4327, 0.3237, 0.8484], ["Mg", 0.5699, 0.7413, 0.8258], ["O", 0.1444, 0.6555, 0.8112], ["O", 0.5942, 0.0952, 0.8984], ["O", 0.7084, 0.7123, 0.918], ["O", 0.3688, 0.7539, 0.7684], ["Mg", 0.1097, 0.0545, 0.876], ["Be", 0.3421, 0.1835, 0.8973], ["Be", 0.4102, 0.559, 0.8752], ["O", 0.106, 0.9008, 0.6978], ["O", 0.622, 0.8457, 0.7827], ["O", 0.7254, 0.4787, 0.7622], ["O", 0.8008, 0.1826, 0.6623], ["Be", 0.5824, 0.7411, 0.7543], ["Be", 0.7108, 0.7651, 0.6927], ["Be", 0.2787, 0.022, 0.9431], ["O", 0.974, 0.7504, 0.7954], ["O", 0.8093, 0.0616, 0.7252], ["O", 0.8917, 0.8802, 0.8761], ["Be", 0.5124, 0.04, 0.833], ["Be", 0.9635, 0.3971, 0.9017], ["O", 0.307, 0.1854, 0.6614], ["O", 0.6486, 0.8224, 0.9618], ["Be", 0.7448, 0.9619, 0.9459], ["O", 0.318, 0.5516, 0.9016], ["O", 0.4874, 0.5841, 0.7621], ["O", 0.2992, 0.521, 0.7032], ["O", 0.1101, 0.8912, 0.8567], ["O", 0.248, 0.9357, 0.7486], ["O", 0.8636, 0.8895, 0.7005], ["Be", 0.9695, 0.7861, 0.8764], ["Be", 0.7594, 0.0887, 0.8331], ["O", 0.1311, 0.4741, 0.8503], ["Be", 0.8821, 0.5582, 0.7409], ["O", 0.8615, 0.4803, 0.8124], ["O", 0.4765, 0.9662, 0.9594], ["O", 0.2188, 0.4877, 0.7608], ["O", 0.3103, 0.1591, 0.9601], ["Mg", 0.1422, 0.7525, 0.9171], ["Mg", 0.2686, 0.8548, 0.7897], ["O", 0.589, 0.2623, 0.6618], ["Be", 0.8018, 0.411, 0.7807], ["O", 0.6655, 0.1404, 0.8445], ["O", 0.2402, 0.2546, 0.7573], ["Be", 0.3302, 0.4199, 0.8223], ["Be", 0.6343, 0.1541, 0.6757], ["O", 0.1638, 0.8709, 0.9569], ["Be", 0.6919, 0.2175, 0.8748], ["O", 0.7998, 0.1149, 0.9586], ["Be", 0.44, 0.218, 0.6817], ["O", 0.1808, 0.3481, 0.6627], ["Mg", 0.8726, 0.357, 0.6928], ["O", 0.981, 0.7825, 0.9136], ["O", 0.4924, 0.9995, 0.7997], ["Be", 0.2761, 0.0096, 0.847], ["Mg", 0.6288, 0.9416, 0.8807], ["Mg", 0.1913, 0.4827, 0.9341], ["O", 0.1858, 0.3228, 0.9587], ["O", 0.5463, 0.0075, 0.7468], ["O", 0.5444, 0.5381, 0.9611], ["Mg", 0.1616, 0.3455, 0.8761], ["O", 0.4929, 0.7286, 0.8695], ["Mg", 0.8299, 0.0287, 0.6785], ["Be", 0.9949, 0.8437, 0.947], ["Be", 0.8679, 0.5164, 0.8947], ["O", 0.917, 0.6875, 0.663], ["O", 0.9336, 0.9203, 0.82], ["O", 0.8785, 0.151, 0.8104], ["Mg", 0.4987, 0.8086, 0.6851], ["Be", 0.0224, 0.9794, 0.6926], ["O", 0.7005, 0.6552, 0.8168], ["O", 0.9802, 0.9809, 0.9569], ["Mg", 0.5881, 0.5084, 0.7854], ["Be", 0.0339, 0.2112, 0.8256], ["Mg", 0.3558, 0.4322, 0.7346], ["Be", 0.1624, 0.3249, 0.7763], ["O", 0.7744, 0.9743, 0.9123], ["Mg", 0.3256, 0.1868, 0.7894], ["O", 0.3152, 0.1641, 0.8616], ["Be", 0.0763, 0.9041, 0.8215], ["O", 0.6861, 0.2048, 0.7089], ["O", 0.2038, 0.8176, 0.6581], ["Mg", 0.6376, 0.1364, 0.9405], ["O", 0.0144, 0.1419, 0.856], ["O", 0.3625, 0.8203, 0.9095], ["O", 0.3935, 0.0767, 0.7031], ["O", 0.7363, 0.2427, 0.7762], ["O", 0.3034, 0.6717, 0.9587], ["O", 0.7363, 0.4999, 0.9124], ["O", 0.3464, 0.6594, 0.6573], ["O", 0.6852, 0.6126, 0.6915], ["Be", 0.8157, 0.659, 0.9251], ["Be", 0.5118, 0.8961, 0.7745], ["Be", 0.4141, 0.0367, 0.7379], ["Be", 0.7943, 0.8505, 0.9022], ["O", 0.3601, 0.5831, 0.8137], ["Be", 0.8178, 0.6031, 0.6901], ["O", 0.6695, 0.8414, 0.6639], ["Mg", 0.0125, 0.1939, 0.73], ["O", 0.1198, 0.1394, 0.7055], ["Be", 0.5701, 0.1273, 0.7743], ["Be", 0.3393, 0.5138, 0.67], ["O", 0.9779, 0.7241, 0.7388], ["Mg", 0.5846, 0.4025, 0.9429], ["Be", 0.3902, 0.8206, 0.9442], ["Be", 0.1363, 0.4333, 0.6881], ["O", 0.6234, 0.7904, 0.7214], ["Mg", 0.2804, 0.654, 0.732], ["Be", 0.3782, 0.7055, 0.8932], ["O", 0.3628, 0.4248, 0.8579], ["Mg", 0.7439, 0.5223, 0.839], ["O", 0.9993, 0.2754, 0.7666], ["O", 0.4666, 0.3192, 0.9101], ["Be", 0.6876, 0.094, 0.7292], ["O", 0.3122, 0.7854, 0.7005], ["O", 0.3972, 0.976, 0.8566], ["O", 0.5061, 0.9882, 0.6652], ["O", 0.0324, 0.3736, 0.7147], ["Be", 0.8662, 0.2329, 0.7841], ["Be", 0.2257, 0.6879, 0.671], ["O", 0.0363, 0.321, 0.9111], ["Be", 0.1682, 0.1913, 0.6721], ["Mg", 0.6269, 0.3338, 0.73], ["Be", 0.5443, 0.4821, 0.6868], ["Be", 0.356, 0.6059, 0.779], ["O", 0.0208, 0.5499, 0.912], ["O", 0.59, 0.377, 0.8594]]}, "definitions": "The barrier for holes is the channel's valence edge less the insulator's, and that for electrons is the insulator's conduction edge less the channel's. By our own rule, the glass's valence edge passes over one filled level for every 20 anions, which in oxides usually puts it 0.2 to 0.7 eV under the highest, and with nitrogen can put it further. Its conduction edge passes over up to as many empty levels that are spread over fewer than ten atoms.", "run_times": ["r²SCAN and HSE06 on the channel's crystal (4 atoms): 11 s on 16 vCPUs (Intel Xeon).", "melt, quench and vibrations of the glass with PET-MAD, 6 runs (146 atoms): 2,640 to 3,391 s each on 4 vCPUs (AMD EPYC).", "r²SCAN relaxation of the glass in the DFT code, 6 runs (146 atoms): 229 to 534 s each on 16 vCPUs (AMD EPYC, Intel Xeon).", "levels of the glass in the DFT code, once with HSE06 and twice with dielectric-dependent PBE0, 6 runs (146 atoms): 226 to 505 s each on 16 vCPUs (AMD EPYC, Intel Xeon).", "melt and quench of the insulator on the channel with PET-MAD, 10 runs (331 atoms): 996 to 1,962 s each on 16 vCPUs (AMD EPYC, Intel Xeon).", "r²SCAN relaxation of the stack in the DFT code, 10 runs (421 atoms): 362 to 646 s each on 16 vCPUs (AMD EPYC, Intel Xeon)."]}